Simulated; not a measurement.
{"formula": "CaMoO4", "space_group": "I4_1/a", "property": "elastic stiffness", "method": {"name": "r²SCAN, from the stresses under strains of about 1% with the atoms relaxed, at 0 K", "program": "dft", "known_error": "In our tests of r²SCAN on semiconductors and insulators without moments, the bulk modulus was typically 6% from the measured one (167 crystals), and the shear modulus 4%, mostly too high (57)."}, "notes": ["The constants are the independent ones, in Voigt's notation, with x along a and y in the plane of a and b.", "The first three moduli are a polycrystal's, as Hill's means of Reuss's and Voigt's bounds, and they give the sound speeds and the Debye temperature. The hydrostatic bulk modulus is a single crystal's, in the limit of zero pressure. The minimum conductivity is Cahill's estimate of what vibrations alone would carry in the same solid fully disordered, at high temperature, and isn't the crystal's.", "An elastically stable crystal can still have unstable vibrations.", "The remaining notes are on the crystal's structure and ground state.", "In a wide-gap oxide of Ti, V, Nb, Ta, Mo or W, the gap in r²SCAN is typically 0 to 15% below the measured edge of absorption, by our tests."], "caution": "The crystal's structure or ground state is in some doubt; see the notes after the results.", "structure": {"origin_choice": 2, "cell": {"a": 5.226, "c": 11.383}, "sites": [["Ca", "4a", 0, 0.25, 0.125], ["Mo", "4b", 0, 0.25, 0.625], ["O", "16f", 0.1506, 0.0075, 0.7097]], "relaxed_in": "r²SCAN", "starting_structure": "a measured one from the Crystallography Open Database"}, "values": {"bulk_modulus_GPa": 84.6, "shear_modulus_GPa": 40.8, "young_modulus_GPa": 105, "poisson_ratio": 0.29, "elastically_stable": true, "elastic_constants_GPa": {"C11": 152, "C12": 65.2, "C13": 50.1, "C33": 132, "C44": 36.9, "C66": 46.1, "C16": -14.9}, "density_g_per_cm3": 4.27, "hydrostatic_bulk_modulus_GPa": 84.1, "bulk_modulus_bounds_GPa": [84.1, 85.1], "shear_modulus_bounds_GPa": [39.6, 42.0], "universal_anisotropy_index": 0.31, "bulk_over_shear_modulus": 2.08, "young_moduli_along_x_y_z_GPa": [107, 107, 109], "linear_compressibilities_along_x_y_z_per_TPa": [3.47, 3.47, 4.95], "longitudinal_sound_speed_km_per_s": 5.7, "transverse_sound_speed_km_per_s": 3.09, "mean_sound_speed_km_per_s": 3.45, "debye_temperature_K": 437, "minimum_lattice_thermal_conductivity_W_per_m_K": 1.2}, "measured": ["The measured bulk modulus is 82 ± 7 GPa (quoted by Errandonea et al., arXiv:cond-mat/0504133, 2005).", "Crystals usually soften as they warm, so a modulus that is measured at room temperature tends to lie below the true one at 0 K.", "Measured: C11 144.7 GPa (tetragonal, single crystal, 298 K).", "Measured: C11 145 GPa (tetragonal, single crystal, 298 K).", "Measured: C11 143.92 GPa (single crystal).", "Measured: C12 66.4 GPa (tetragonal, single crystal, 298 K).", "Measured: C12 66.4 GPa (single crystal).", "Measured: C13 47 GPa (powellite, single crystal, 298 K).", "Measured: C13 46.6 GPa (tetragonal, single crystal, 298 K).", "Measured: C13 44.8 GPa (single crystal, 293 K).", "Measured: C33 126 GPa (single crystal, 293 K).", "Measured: C33 127 GPa (powellite, single crystal, 298 K).", "Measured: C44 36.9 GPa (single crystal, 293 K).", "Measured: C44 36.8 GPa (powellite, single crystal, 298 K).", "Measured: C66 45.1 GPa (tetragonal, single crystal, 298 K).", "Measured: C66 46.1 GPa (single crystal, 293 K).", "Measured: C66 45.1 GPa (single crystal).", "Measured: Debye temperature 432.8 K (298 K, from elastic constants, Hill average from single-crystal elastic constants, ultrasonic pulse).", "Measured: Poisson's ratio 0.286 (tetragonal, single crystal, 298 K, Hill average of single-crystal constants, adiabatic, ultrasonic pulse).", "Measured: Poisson's ratio 0.29.", "Measured: Young's modulus 103 GPa.", "Measured: bulk modulus 80 GPa.", "Measured: bulk modulus 83 GPa.", "Measured: bulk modulus 81.5 GPa (single crystal, 298 K, Reuss value from single-crystal elastic constants).", "Measured: density 4.256 g/cm³ (scheelite, 298 K, X-ray diffraction).", "Measured: density 4.35 g/cm³ (tetragonal, 298 K).", "Measured: longitudinal speed of sound 5.634 km/s (293 K, Hill average from single-crystal elastic constants).", "Measured: longitudinal speed of sound 5.601 km/s (tetragonal, single crystal, 298 K, Hill average of single-crystal constants, adiabatic, ultrasonic pulse).", "Measured: shear modulus 40 GPa (tetragonal, single crystal, 298 K, Hill average of single-crystal constants, adiabatic, ultrasonic pulse).", "Measured: shear modulus 39.9 GPa (powellite, single crystal, 298 K, isotropic average).", "Measured: transverse speed of sound 3.066 km/s (tetragonal, single crystal, 298 K, Hill average of single-crystal constants, adiabatic, ultrasonic pulse).", "Measured: transverse speed of sound 3.06 km/s (293 K, Hill average from single-crystal elastic constants)."], "ground_state": {"method": "r²SCAN", "program": "dft", "energy_above_hull_meV_per_atom": 0, "magnetic_order": "none"}, "notes_on_the_results": {"notes": ["The remaining notes are on the crystal's structure and ground state.", "Learned potentials relaxed some other structures of this formula and put them higher, and DFT didn't calculate them, so one may still be lower."]}, "run_times": {"this_property": ["r²SCAN relaxation in a fixed cell for the elastic constants, 4 runs (12 atoms, 128 k-points): from 17 s (5 steps) to 1.7 min (6 steps) on 16 vCPUs (Intel Xeon), summing to 3.6 min.", "r²SCAN relaxation in a fixed cell for the elastic constants (12 atoms, 128 k-points, 2 steps): 13 s on 4 vCPUs (Intel Xeon).", "Together these used 58 vCPU-minutes."]}}